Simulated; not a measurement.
{"formula": "SrSe", "space_group": "Fm-3m", "property": "the elastic constants, and the bulk, shear and Young's moduli", "method": {"name": "small strains, starting from the crystal as relaxed in revPBE+D3", "program": "our DFT code", "run_in": "revPBE+D3", "as_run": ["Our DFT code strained the relaxed crystal, in revPBE+D3."], "in_general": "The cell is strained slightly along each independent direction, its atoms are relaxed, and the elastic constants are read from the stresses, in the ground state's own method and magnetic order. The moduli are Hill's means for a dense polycrystal at 0 K. They say how a perfect crystal gives at first, and nothing of when it yields or breaks. Our DFT code, VASP or ABINIT gives the forces and stresses, and our own scripts fit the constants to them. Outside our DFT code they also relax the atoms, and they correct VASP's stress for its cutoff."}, "notes": ["Our DFT code strained the relaxed crystal, in revPBE+D3."], "structure": {"cell": {"a": 6.2}, "sites": [["Sr", "4a", 0, 0, 0], ["Se", "4b", 0.5, 0.5, 0.5]], "relaxed_in": "revPBE+D3", "starting_structure": "a measured one from the Crystallography Open Database"}, "values": {"bulk_modulus_in_GPa": 44, "shear_modulus_in_GPa": 29, "Young's_modulus_in_GPa": 72}, "notes_on_the_results": {"notes": ["Elastic constants in GPa (atoms relaxed under strains of about 1%): C₁₁ = 111, C₁₂ = 11.1, C₄₄ = 20.3.", "A polycrystal, by Hill's mean: bulk modulus 44.4 GPa, shear modulus 29.4 GPa, Young's modulus 72.2 GPa, Poisson's ratio 0.23."]}, "run_times": {"this_calculation": ["Our DFT code, revPBE+D3 relaxation in a fixed cell for the elastic constants, 2 runs (2 atoms, 7×7×7 k-mesh, 1 step): 2 s each on 4 vCPUs (Intel Xeon)."]}}